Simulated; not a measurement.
{"formula": "Cs2CaEuBi2", "space_group": "P-4m2", "property": "relaxed structure and formation energy", "method": {"name": "r²SCAN+rVV10", "program": "our DFT code"}, "notes": ["A learned potential took the relaxation's first steps, and DFT finished it. No distortion of lower symmetry was looked for, except any that an order of spins or orbitals brings, so the crystal may be unstable against one.", "The values with spin–orbit coupling rest on a further run, with no atom moved and the spins started along c. All the others leave it out. In our tests on six compounds, our DFT code and VASP differed by 0.01 eV per atom on average in the coupling's effect on the formation energy.", "The hull is built from a list of measured and predicted phases of these elements, in the same method. Most of those were relaxed by a learned potential and then loosely by DFT, which in a few left the potential's cell as it was.", "Without spin–orbit coupling, which lowers free atoms of Tl, Pb, Bi and Po, the cohesive energy is too high.", "Our list of phases has no other structure of this formula, so none was compared.", "r²SCAN can make the volume of a compound of divalent Eu 5% too small.", "Its gap is called direct or indirect in the zone of the magnetic cell, which is twice as large as the crystal's primitive cell and folds its bands. r²SCAN puts europium's filled 4f states too high, so the real gap may be much wider than r²SCAN's.", "Its two gaps alone don't show whether spin–orbit coupling has inverted the bands.", "With spin–orbit coupling a gap in r²SCAN+rVV10 is usually too narrow, unless the bands are inverted, so it needn't be nearer the real one than the gap without.", "r²SCAN+rVV10 can choose the wrong magnetic order, or give one to a crystal that really has none."], "structure": {"cell": {"a": 5.557, "c": 8.91}, "sites": [["Cs", "2g", 0, 0.5, 0.3657], ["Ca", "1a", 0, 0, 0], ["Eu", "1b", 0.5, 0.5, 0], ["Bi", "2g", 0, 0.5, 0.8055]], "relaxed_in": "r²SCAN+rVV10", "before_relaxation": {"source": "a calculated one from the Open Quantum Materials Database", "space_group": "P-4m2", "cell": {"a": 5.51, "c": 9.059}, "sites": [["Cs", "2g", 0, 0.5, 0.3654], ["Ca", "1a", 0, 0, 0], ["Eu", "1b", 0.5, 0.5, 0], ["Bi", "2g", 0, 0.5, 0.8026]]}}, "values": {"formation_energy_eV_per_atom": -0.892, "energy_above_hull_meV_per_atom": 1, "cohesive_energy_eV_per_atom": 2.77, "band_gap_eV": 0.34, "gap_is_direct": true, "least_direct_gap_eV": 0.34, "density_g_per_cm3": 5.28, "volume_Å3_per_atom": 45.86, "magnetic_order": "antiferromagnetic", "kind_of_order_is_decided_in_this_method": true, "net_moment_μB_per_formula_unit": 0.0, "formation_energy_with_spin_orbit_eV_per_atom": -0.876, "band_gap_with_spin_orbit_eV": 0.11, "dimensions_of_bonding": 3, "is_polar": false, "nearest_neighbours_Å": {"Ca–Bi": 3.27, "Eu–Bi": 3.27, "Cs–Bi": 3.92}, "neighbours": {"Cs": "5 Bi (1 at 3.92 and 4 at 4.22 Å), 2 Ca at 4.28 Å, 2 Eu at 4.28 Å and 4 Cs at 4.60 Å [1 more Bi at 4.99 Å]", "Ca": "4 Bi at 3.27 Å, 4 Eu at 3.93 Å and 4 Cs at 4.28 Å", "Eu": "4 Bi at 3.27 Å, 4 Ca at 3.93 Å and 4 Cs at 4.28 Å", "Bi": "2 Ca at 3.27 Å, 2 Eu at 3.27 Å and 5 Cs (1 at 3.92 and 4 at 4.22 Å) [1 more Cs at 4.99 Å]"}, "lowest_mixture_of_other_formulas": [{"formula": "CsCaBi", "space_group": "P4/nmm", "share_of_atoms": 0.5, "formation_energy_eV_per_atom": -0.924, "structure_is_by_analogy": true}, {"formula": "CsEuBi", "space_group": "P4/nmm", "share_of_atoms": 0.5, "formation_energy_eV_per_atom": -0.862, "structure_is_from": "OQMD"}], "energy_above_that_mixture_meV_per_atom": 1}, "notes_on_the_results": {"notes": ["The formation energy is relative to bcc Cs, fcc Ca, distorted bcc Eu (antiferromagnetic in r²SCAN+rVV10) and rhombohedral Bi."], "on_the_method": {"known_error": "On compounds with a large volume per atom in our tests, it missed measured formation enthalpies by 0.06 eV per atom and volumes by 1.7% on average. Its competing phases and elements may have used any of our builds. Put on one zero, their energies agreed within 0.13 meV per atom in nine of ten, but about one magnetic run in fifty ended in another state."}}, "run_times": {"relaxation_and_ground_state": ["The learned potential PET-OMat, first guess at the structure, which DFT may not use (6 atoms): 10 s on 4 vCPUs (AMD EPYC).", "Our DFT code, r²SCAN+rVV10 single point, 9 runs (spin-polarised): from 17 s (6 atoms, 36 k-points) to 41 s (6 atoms, 256 k-points) on 4 vCPUs, summing to 4.1 min.", "Our DFT code, r²SCAN+rVV10 relaxation, 4 runs (spin-polarised): from 10 s (6 atoms, 150 k-points, 2 steps) to 38 s (6 atoms, 192 k-points, 2 steps) on 16 vCPUs (AMD EPYC), summing to 76 s.", "Our DFT code, r²SCAN+rVV10 single point with band energies, 3 runs (12 atoms, spin-polarised): from 15 s (36 k-points, bands at 10 k-points) to 36 s (96 k-points, bands at 46 k-points) on 16 vCPUs, summing to 74 s.", "Our DFT code, r²SCAN+rVV10+SOC single point with band energies, 2 runs (12 atoms, 36 k-points): 22 s (with a search for the band edges over many further k-points) and 24 s (bands at 10 k-points) on 16 vCPUs (AMD EPYC).", "Together these used 69 vCPU-minutes."]}}